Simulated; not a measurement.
{"material": "amorphous SiO₂/largely crystalline HfO₂ with an oxide layer of 75% W and 25% Na", "family": "dipole layers between amorphous silica and largely crystalline hafnia", "design": {"dopant": "W", "codopant": "Na", "share": 25}, "added_cations_1e14_per_cm2": {"Na": 1.81, "W": 5.44}, "method": "Learned potentials made this structure. NEP89 quenched the two films, and PET-MAD relaxed them, and then, with every mass set to 25 u, melted the middle of the stack at 5000 K, held it at 3200 K for 4.5 ps, cooled it to 1400 K in 9 ps and then to 100 K, and relaxed it. r²SCAN at 500 eV (PAW, Γ point, dipole correction) then relaxed it for up to 12 steps, towards 0.12 eV/Å. Atoms tagged 0 stayed where the potentials put them, and those tagged 2 moved as one body. The undoped stacks' and crystalline oxides' values were calculated beforehand in the DFT code, with the same PAW files. A threshold shift is the vacuum step of a blank, which is the same stack with a layer of HfO₂, less this stack's.", "check_against_measurements": "This method missed its check: for six elements, differences between mean shifts were 0.32 V off, where 0.25 was allowed and predicting no change gives 0.44. That supports a large change's direction, and not its size. The other quantities are unchecked. No measured shift was compared for Na. No measured shift was compared for W.", "limits": "There is no silicon channel, gate metal or fixed charge, and the layer was put at the interface by hand. The potentials have no explicit long-range electrostatics. PET-MAD's energies favour large dipoles more than r²SCAN's do, so it probably exaggerates differences between layers. The slab's free faces can set its gap. The melt's height is fixed by an assumed volume for each oxide, which the added thickness mostly repeats.", "note": "This is one small glass. Its step scatters from glass to glass by 0.6 to 1.2 V, depending on the layer, so only the mean of many is a prediction. A state's shares are as the DFT code divides it among the atoms, and another division would give other shares.", "zero_of_the_shifts": "The blank only adds HfO₂ to HfO₂, which should shift nothing, yet its vacuum step lies 0.26 ± 0.05 V from that of the stack with no layer, for an unknown cause. So the zero of these shifts is unsure by about that much, and those from the blank were mostly more negative than the measured ones.", "threshold_shift_of_all_cells_V": {"mean": -0.614, "standard_error": 0.08, "cells": 126, "mean_from_the_stack_with_no_layer": -0.355}, "r2SCAN": {"vacuum_step_hafnia_less_silica_eV": -1.227, "slab_gap_eV": 3.016, "highest_filled_state_shares": {"O": 0.95, "Si": 0.0, "Hf": 0.04, "W": 0.01, "Na": 0.0}, "lowest_empty_state_shares": {"O": 0.37, "Si": 0.0, "Hf": 0.11, "W": 0.52, "Na": 0.0}, "threshold_shift_V": -0.317, "largest_force_left_eV_per_angstrom": 0.097, "dopants": {"Na": {"effective_coordination_number": 4.51, "oxygen_bond_angstrom": 2.346, "share_of_its_oxygens_on_Si": 0.11, "share_of_its_oxygens_on_Hf": 0.22}, "W": {"effective_coordination_number": 4.35, "oxygen_bond_angstrom": 1.824, "share_of_its_oxygens_on_Si": 0.19, "share_of_its_oxygens_on_Hf": 0.56}}, "Si_O_Si_bridges": 45, "oxygens_on_one_Si": 6, "O_O_bonds": 0}, "structure_from_the_learned_potentials": {"cell_angstrom": [10.5, 10.5, 30.0], "elements": "O Si Si Si O O O Si O O O O O O O Si O O Si Si O O Si O O Si O O Si O Si O Si O Si O O O Si O O O O O Si Si O O O Si O O O O Si O O Si O O O O O Si O Si O Si Si Si O O O O O Hf O Hf O O Hf Hf Hf Hf Hf O O O Hf O O O O Hf O Hf O O O O O O O O O O O O O Hf O Hf Hf O Hf Hf O O O O Hf Hf O O O Hf O O Hf O Hf Hf Hf O O O Hf O O O O Hf O O O O O W W O O O O O W O W O W Na O O O O O Na O W O O O", "tags": "111010100110101011000100100011101000011111101111011010101000010100111010111121111111212121222221221212221222122122211111211122211122221122122121111111111111111111111111111", "positions_angstrom": [[1.158, 5.369, 12.311], [6.489, 9.363, 10.402], [2.192, 8.548, 11.116], [6.634, 8.382, 7.402], [7.654, 7.078, 13.221], [3.826, 2.789, 8.717], [7.119, 0.471, 13.247], [9.465, 2.589, 8.17], [0.504, 2.255, 7.706], [7.919, 9.622, 11.105], [1.493, 7.826, 9.864], [0.215, 10.23, 7.664], [5.699, 8.229, 11.259], [9.564, 5.928, 5.983], [5.577, 0.198, 10.483], [0.152, 10.073, 6.028], [0.603, 3.016, 11.378], [9.118, 4.995, 12.905], [8.408, 1.641, 5.733], [4.251, 2.934, 7.178], [5.741, 6.997, 7.404], [4.531, 10.443, 12.892], [5.97, 5.375, 7.325], [7.142, 5.053, 6.261], [4.831, 5.997, 10.43], [5.689, 0.572, 5.995], [8.088, 7.968, 6.859], [10.138, 7.206, 8.293], [10.343, 1.728, 10.786], [3.162, 7.488, 11.841], [5.997, 4.882, 10.303], [8.391, 1.663, 7.368], [3.928, 2.99, 10.316], [6.766, 9.087, 8.845], [2.854, 0.858, 6.041], [1.548, 0.157, 5.369], [4.211, 0.313, 5.325], [0.947, 0.877, 9.902], [0.28, 6.763, 9.695], [3.837, 3.767, 14.009], [5.421, 3.44, 10.728], [1.054, 9.043, 12.163], [2.906, 4.137, 10.777], [4.683, 4.481, 6.878], [10.236, 6.097, 12.491], [4.685, 7.029, 11.668], [8.476, 7.686, 15.647], [9.236, 2.283, 9.736], [3.076, 2.492, 6.116], [7.556, 5.468, 12.87], [0.785, 5.201, 9.713], [6.43, 4.784, 8.761], [9.865, 6.837, 11.065], [9.149, 4.119, 7.774], [8.78, 7.833, 14.11], [2.651, 0.53, 7.651], [3.143, 9.75, 10.659], [9.586, 7.378, 6.76], [9.504, 0.503, 5.335], [8.792, 3.213, 5.335], [6.974, 1.133, 5.145], [3.546, 1.702, 11.175], [6.045, 9.573, 6.49], [4.209, 0.256, 11.347], [5.433, 1.809, 7.032], [8.686, 4.574, 6.28], [9.577, 0.932, 11.976], [8.389, 10.406, 12.436], [1.361, 4.396, 11.02], [1.196, 0.878, 8.285], [7.168, 5.294, 11.311], [10.424, 8.464, 5.862], [6.889, 8.732, 19.153], [9.12, 1.427, 15.626], [4.164, 3.809, 18.809], [7.565, 6.838, 19.867], [10.176, 1.342, 23.04], [2.993, 3.577, 20.688], [3.28, 9.306, 19.866], [10.438, 3.695, 19.592], [6.948, 3.844, 20.731], [10.102, 1.788, 20.329], [10.152, 8.961, 20.659], [6.893, 9.783, 20.832], [6.676, 5.121, 24.429], [2.165, 5.372, 20.419], [4.927, 9.073, 24.793], [6.021, 5.482, 19.925], [4.927, 7.705, 23.323], [8.418, 2.546, 21.201], [3.171, 3.87, 22.843], [6.675, 6.588, 23.034], [10.179, 3.87, 22.846], [10.175, 5.119, 24.432], [3.173, 1.341, 23.037], [3.554, 8.007, 16.248], [4.923, 3.823, 24.793], [1.428, 9.069, 24.795], [0.87, 3.383, 16.401], [10.174, 6.589, 23.038], [4.981, 3.008, 21.141], [1.428, 3.822, 24.805], [1.425, 1.012, 24.855], [8.425, 1.016, 24.854], [1.341, 2.496, 21.254], [8.422, 6.267, 24.852], [6.682, 3.868, 22.845], [4.926, 1.014, 24.847], [1.25, 7.68, 21.089], [4.926, 2.455, 23.322], [6.683, 9.118, 22.84], [2.464, 0.027, 18.597], [1.425, 7.704, 23.32], [1.424, 6.266, 24.852], [8.426, 7.706, 23.321], [0.15, 5.71, 20.055], [8.844, 9.79, 17.639], [0.697, 0.01, 19.808], [8.741, 0.055, 20.655], [8.575, 5.252, 20.602], [10.176, 10.366, 24.426], [3.338, 7.466, 20.337], [2.366, 8.93, 17.428], [4.4, 0.96, 17.713], [3.177, 6.59, 23.038], [6.678, 10.369, 24.425], [10.178, 9.118, 22.839], [5.47, 7.532, 16.686], [5.345, 5.626, 17.948], [9.665, 7.419, 19.451], [1.425, 2.457, 23.329], [8.428, 2.459, 23.327], [3.175, 10.366, 24.424], [8.431, 3.824, 24.804], [3.809, 6.744, 18.505], [4.31, 9.621, 15.319], [3.174, 5.118, 24.43], [6.679, 1.34, 23.035], [2.223, 8.264, 14.612], [4.927, 6.266, 24.855], [8.429, 9.072, 24.796], [7.283, 8.393, 17.052], [3.175, 9.118, 22.838], [8.272, 8.126, 21.312], [7.304, 6.453, 17.934], [6.665, 4.635, 13.92], [0.28, 5.531, 18.071], [10.202, 3.827, 17.601], [1.009, 9.38, 14.036], [5.009, 6.323, 13.089], [1.765, 0.415, 14.057], [5.464, 4.551, 16.216], [5.358, 1.692, 15.094], [5.681, 0.69, 20.154], [5.614, 0.104, 14.492], [10.254, 7.168, 13.735], [9.927, 0.468, 16.813], [1.221, 0.804, 17.096], [4.784, 5.078, 14.556], [7.329, 3.004, 15.449], [6.578, 2.895, 18.931], [9.122, 9.336, 13.468], [3.137, 1.742, 19.715], [8.67, 4.104, 16.852], [6.81, 9.844, 15.664], [2.535, 2.22, 15.305], [10.499, 9.562, 15.575], [4.939, 2.0, 19.055], [9.7, 1.87, 18.251], [3.546, 6.116, 15.384], [5.083, 7.746, 21.214]]}, "structure_after_r2SCAN": {"cell_angstrom": [10.5, 10.5, 30.0], "elements": "O Si Si Si O O O Si O O O O O O O Si O O Si Si O O Si O O Si O O Si O Si O Si O Si O O O Si O O O O O Si Si O O O Si O O O O Si O O Si O O O O O Si O Si O Si Si Si O O O O O Hf O Hf O O Hf Hf Hf Hf Hf O O O Hf O O O O Hf O Hf O O O O O O O O O O O O O Hf O Hf Hf O Hf Hf O O O O Hf Hf O O O Hf O O Hf O Hf Hf Hf O O O Hf O O O O Hf O O O O O W W O O O O O W O W O W Na O O O O O Na O W O O O", "tags": "111010100110101011000100100011101000011111101111011010101000010100111010111121111111212121222221221212221222122122211111211122211122221122122121111111111111111111111111111", "positions_angstrom": [[1.372, 5.464, 12.269], [6.64, 9.537, 10.366], [2.355, 8.702, 11.01], [6.634, 8.382, 7.402], [7.916, 7.203, 13.16], [3.826, 2.789, 8.717], [7.308, 0.666, 13.08], [9.465, 2.589, 8.17], [0.504, 2.255, 7.706], [8.118, 9.827, 10.958], [1.587, 8.02, 9.77], [0.215, 10.23, 7.664], [5.875, 8.447, 11.295], [9.564, 5.928, 5.983], [5.742, 0.384, 10.418], [0.152, 10.073, 6.028], [0.77, 3.16, 11.229], [9.346, 5.1, 12.888], [8.408, 1.641, 5.733], [4.251, 2.934, 7.178], [5.741, 6.997, 7.404], [4.737, 10.555, 12.834], [5.97, 5.375, 7.325], [7.142, 5.053, 6.261], [5.064, 6.131, 10.532], [5.689, 0.572, 5.995], [8.088, 7.968, 6.859], [10.138, 7.206, 8.293], [10.481, 1.851, 10.751], [3.305, 7.615, 11.721], [6.149, 4.955, 10.332], [8.391, 1.663, 7.368], [4.052, 3.076, 10.297], [6.766, 9.087, 8.845], [2.854, 0.858, 6.041], [1.548, 0.157, 5.369], [4.211, 0.313, 5.325], [1.024, 0.91, 9.898], [0.415, 6.893, 9.658], [4.02, 4.204, 14.101], [5.543, 3.517, 10.738], [1.275, 9.233, 12.103], [3.093, 4.282, 10.721], [4.683, 4.481, 6.878], [10.467, 6.208, 12.481], [4.864, 7.246, 11.678], [8.782, 8.043, 15.552], [9.295, 2.316, 9.745], [3.076, 2.492, 6.116], [7.8, 5.601, 12.801], [0.994, 5.366, 9.65], [6.43, 4.784, 8.761], [10.067, 6.95, 11.063], [9.149, 4.119, 7.774], [9.05, 8.004, 14.004], [2.651, 0.53, 7.651], [3.347, 9.876, 10.564], [9.586, 7.378, 6.76], [9.504, 0.503, 5.335], [8.792, 3.213, 5.335], [6.974, 1.133, 5.145], [3.659, 1.819, 11.198], [6.045, 9.573, 6.49], [4.379, 0.391, 11.296], [5.433, 1.809, 7.032], [8.686, 4.574, 6.28], [9.796, 1.094, 11.999], [8.585, 10.554, 12.33], [1.549, 4.541, 10.942], [1.196, 0.878, 8.285], [7.406, 5.346, 11.248], [10.424, 8.464, 5.862], [7.301, 9.374, 18.969], [9.447, 1.965, 15.426], [4.493, 4.534, 18.688], [7.907, 7.499, 19.783], [10.616, 2.12, 22.862], [3.39, 4.306, 20.519], [3.833, 10.088, 19.645], [10.775, 4.326, 19.337], [7.344, 4.513, 20.558], [10.509, 2.461, 20.138], [10.584, 9.644, 20.47], [7.306, 10.458, 20.627], [7.116, 5.898, 24.25], [2.49, 6.068, 20.269], [5.368, 9.85, 24.615], [6.355, 6.175, 19.882], [5.368, 8.482, 23.144], [8.837, 3.241, 21.013], [3.612, 4.648, 22.664], [7.116, 7.366, 22.856], [10.62, 4.648, 22.667], [10.616, 5.897, 24.253], [3.614, 2.119, 22.859], [3.846, 8.462, 16.314], [5.363, 4.601, 24.615], [1.869, 9.847, 24.616], [1.323, 3.972, 16.203], [10.615, 7.367, 22.86], [5.399, 3.678, 20.97], [1.868, 4.6, 24.627], [1.865, 1.79, 24.677], [8.866, 1.794, 24.676], [1.736, 3.233, 21.062], [8.862, 7.045, 24.674], [7.123, 4.646, 22.667], [5.367, 1.792, 24.669], [1.759, 8.54, 20.942], [5.367, 3.232, 23.143], [7.124, 9.896, 22.661], [2.842, 0.694, 18.389], [1.866, 8.482, 23.141], [1.865, 7.044, 24.674], [8.867, 8.484, 23.142], [0.51, 6.316, 19.8], [9.245, 10.354, 17.448], [1.13, 0.706, 19.603], [9.162, 0.739, 20.431], [8.954, 5.908, 20.431], [10.616, 11.144, 24.247], [3.776, 8.279, 20.198], [2.632, 9.481, 17.423], [4.779, 1.706, 17.506], [3.618, 7.368, 22.86], [7.118, 11.147, 24.246], [10.618, 9.896, 22.66], [5.837, 8.038, 16.576], [5.719, 6.204, 17.86], [10.091, 8.069, 19.32], [1.865, 3.235, 23.151], [8.868, 3.236, 23.148], [3.615, 11.143, 24.246], [8.871, 4.602, 24.625], [4.199, 7.444, 18.404], [4.565, 10.103, 15.376], [3.615, 5.896, 24.251], [7.12, 2.118, 22.856], [2.52, 8.639, 14.626], [5.368, 7.044, 24.677], [8.87, 9.85, 24.617], [7.652, 8.911, 16.906], [3.615, 9.895, 22.659], [8.7, 8.844, 21.135], [7.673, 7.009, 17.878], [6.809, 4.862, 13.823], [0.631, 6.144, 17.821], [10.594, 4.421, 17.335], [1.354, 9.739, 13.922], [5.186, 6.727, 13.174], [2.167, 0.736, 13.804], [5.888, 5.015, 16.203], [5.626, 2.1, 14.807], [6.143, 1.403, 19.909], [5.842, 0.457, 14.374], [10.508, 7.298, 13.694], [10.291, 1.048, 16.614], [1.613, 1.352, 16.815], [5.038, 5.475, 14.603], [7.574, 3.406, 15.445], [6.899, 3.68, 18.703], [9.304, 9.469, 13.316], [3.536, 2.429, 19.545], [9.099, 4.675, 16.512], [7.105, 10.31, 15.547], [2.818, 2.562, 15.111], [10.772, 10.115, 15.342], [5.309, 2.691, 18.887], [10.112, 2.484, 18.012], [3.878, 6.521, 15.551], [5.572, 8.555, 21.031]]}, "run_times": ["melt and quench of 2 cells with the learned potential PET-MAD, 64 runs (171 atoms): 2,325 to 6,696 s each on 4 vCPUs (AMD EPYC, Intel Xeon).", "r²SCAN relaxation, 127 runs (171 atoms): 141 to 1,203 s each on 16 vCPUs (AMD EPYC, Intel Xeon).", "HSE06 single point, 4 runs (171 atoms): 728 to 1,085 s each on 16 vCPUs (AMD EPYC, Intel Xeon)."]}